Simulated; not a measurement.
{"formula": "Ca2Te2O7", "space_group": "Cm", "property": "elastic stiffness", "method": {"name": "r²SCAN, from the stresses under strains of about 1% with the atoms relaxed, at 0 K", "program": "dft", "known_error": "In our tests of r²SCAN on semiconductors and insulators without moments, the bulk modulus was typically 6% from the measured one (167 crystals), and the shear modulus 4%, mostly too high (57)."}, "notes": ["The constants are the independent ones, in Voigt's notation, with x along a and y in the plane of a and b.", "The values leave out spin–orbit coupling.", "The remaining notes are on the crystal's structure and ground state.", "The gap in r²SCAN is typically 20 to 30% too narrow, by our tests."], "caution": "The crystal's structure or ground state is in some doubt; see the notes after the results.", "structure": {"cell": {"a": 7.392, "b": 8.437, "c": 5.11, "beta": 90.26}, "sites": [["Ca", "4b", 0, 0.2255, 0], ["Te", "2a", 0.2151, 0, 0.5255], ["Te", "2a", 0.7038, 0, 0.4677], ["O", "2a", 0.0991, 0, 0.2062], ["O", "2a", 0.4375, 0, 0.3232], ["O", "2a", 0.9701, 0, 0.6762], ["O", "4b", 0.2436, 0.3367, 0.2315], ["O", "4b", 0.2705, 0.1761, 0.7262]], "relaxed_in": "r²SCAN", "starting_structure": "a calculated one from the Alexandria database"}, "values": {"bulk_modulus_GPa": null, "shear_modulus_GPa": null, "young_modulus_GPa": null, "poisson_ratio": null, "elastically_stable": false, "elastic_constants_GPa": {"C11": 190, "C12": 14.8, "C13": 27.4, "C22": 39.7, "C23": 4.3, "C33": 90.6, "C44": 15.5, "C55": 52.3, "C66": 29.0, "C15": 19.1, "C25": 11.4, "C35": 5.6, "C46": 29.1}, "density_g_per_cm3": 4.66}, "ground_state": {"method": "r²SCAN", "program": "dft", "energy_above_hull_meV_per_atom": 64, "magnetic_order": "none"}, "notes_on_the_results": {"notes": ["The crystal is mechanically unstable, and has no moduli: a strain in the proportions ε₄ = 1, ε₆ = −0.8 lowers its energy.", "The remaining notes are on the crystal's structure and ground state.", "The crystal's relaxation moved far from the starting structure."]}, "run_times": {"this_property": ["r²SCAN relaxation in a fixed cell for the elastic constants, 9 runs (11 atoms, 120 k-points): from 11 s (5 steps) to 26 s (9 steps) on 16 vCPUs (AMD EPYC), summing to 3.1 min."]}}